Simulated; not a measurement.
{"formula": "Ba4La3YTe8", "space_group": "R-3m", "property": "plasma frequency and Fermi velocity", "method": {"name": "r²SCAN+rVV10", "program": "The DFT code and BoltzTraP2 26.3.1", "known_error": "In our tests on 28 metals, its plasma frequencies missed the measured ones by 13% in the median and were mostly too high, most of all in the magnets Fe and FeSn, at 1.7 and 2.6 times the measured."}, "notes": ["BoltzTraP2 interpolated the bands from 5761 irreducible k-points. The sums over the Fermi surface are at 300 K, without spin–orbit coupling. The plasma frequency is Drude's, unscreened. All electrons are taken to have one mean free path λ, which isn't calculated. Correlations that make electrons heavier are left out."], "values": {"plasma_frequency_eV": 3.38, "rms_fermi_velocity_1e5_m_per_s": 5.75, "resistivity_times_mean_free_path_1e-16_ohm_m2": 25.9, "lowest_plasma_frequency_eV": 3.16, "highest_plasma_frequency_eV": 3.48, "resistivity_times_mean_free_path_along_best_axis_1e-16_ohm_m2": 24.7, "resistivity_times_mean_free_path_along_worst_axis_1e-16_ohm_m2": 28.8}, "structure": {"cell": {"a": 9.325, "c": 23.56}, "sites": [["Ba", "3a", 0, 0, 0], ["Ba", "9e", 0.5, 0, 0], ["La", "9d", 0.5, 0, 0.5], ["Y", "3b", 0, 0, 0.5], ["Te", "6c", 0, 0, 0.2437], ["Te", "18h", 0.1623, 0.8377, 0.5751]], "relaxed_in": "r²SCAN+rVV10", "starting_structure": "a calculated one from the Alexandria database"}, "ground_state": {"method": "r²SCAN+rVV10", "program": "dft", "energy_above_hull_meV_per_atom": 32, "magnetic_order": "none"}, "notes_on_the_results": {"notes": ["The plasma frequency is 3.48 eV in the ab plane and 3.16 along c, with a root mean square of 3.38. On their own k-mesh, these sums have 0.49 states per eV and atom at the Fermi level.", "The resistivity times λ is 24.7 × 10⁻¹⁶ Ω m² in the ab plane and 28.8 along c, with a harmonic mean of 25.9."]}, "run_times": {"this_property": ["r²SCAN+rVV10 single point with band energies, 18 runs (16 atoms, 108 k-points): from 14 s (bands at 19 k-points) to 2.5 min (bands at 1,022 k-points) on 16 vCPUs, summing to 22 min.", "BoltzTraP2, band interpolation and Boltzmann transport, 6 runs (16 atoms, 6 bands): from 3 s (19 irreducible k-points) to 24 s (2,045 irreducible k-points) on 4 vCPUs (Intel Xeon), summing to 41 s.", "BoltzTraP2, band interpolation and Boltzmann transport (16 atoms, 6 bands, 5,761 irreducible k-points): 2.0 min on 32 vCPUs (Intel Xeon).", "Together these used 6.9 vCPU-hours."]}}